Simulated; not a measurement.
{"formula": "VO(PO4)", "space_group": "P4/n", "property": "Seebeck coefficient against doping and temperature", "of": {"carriers": "electrons"}, "method": {"name": "Boltzmann equation at a constant relaxation time, on r²SCAN's bands with spin–orbit coupling and without rVV10", "program": "The DFT code and BoltzTraP2 26.3.1", "known_error": "In our only tests with gaps over 1 eV in r²SCAN, on three oxides and TiCoSb, whose gaps reach 2.2 eV, it fell short of all 14 measured coefficients, typically by a third."}, "notes": ["BoltzTraP2 interpolated the bands from 133 k-points that symmetry leaves distinct, and misses further points near the edges by about 2 meV.", "Each mass is that of one parabolic band with as many electrons and the same conductivity or Seebeck coefficient.", "The values without an axis are for grains of all orientations side by side.", "While one sign of carrier conducts, the coefficient depends on how the relaxation time changes with energy, and not on its length. The second set of values has scattering in proportion to the density of states, which in doped crystals missed measurements by more, nearly always falling short, and sometimes had the wrong sign.", "Doping only moves the Fermi level in the static crystal's bands, which is crude at 10²¹ per cm³. Phonon drag and polarons are left out, and whether the crystal can be so doped or so heated isn't calculated.", "The remaining notes are on the crystal's structure and ground state.", "In our tests on thirteen oxides of pentavalent V, the gap in r²SCAN was from 13% narrower than the measured one to 30% wider, and more often wider."], "caution": "Some of these results are doubtful; see the notes after them.", "values": {"net_doping_per_cm3": [1e+18, 1e+19, 1e+20, 1e+21], "seebeck_coefficient_microvolt_per_K": {"300 K": [-736, -538, -342, -164], "600 K": [-820, -622, -424, -229], "900 K": [-848, -649, -451, -252]}, "seebeck_coefficient_with_scattering_by_density_of_states_microvolt_per_K": {"300 K": [-664, -466, -272, -99], "600 K": [-764, -566, -368, -179], "900 K": [-812, -614, -415, -220]}, "seebeck_coefficient_by_axis_microvolt_per_K": {"a": {"300 K": [-741, -543, -347, -169], "600 K": [-824, -626, -428, -233], "900 K": [-850, -652, -454, -254]}, "c": {"300 K": [-692, -493, -296, -102], "600 K": [-759, -561, -363, -166], "900 K": [-798, -599, -401, -203]}}, "conductivity_over_relaxation_time_1e18_per_ohm_m_s": {"300 K": [0.0045, 0.045, 0.45, 4.1], "600 K": [0.0034, 0.034, 0.34, 3.2], "900 K": [0.0027, 0.027, 0.27, 2.5]}, "conductivity_over_relaxation_time_by_axis_1e18_per_ohm_m_s": {"a": {"300 K": [0.0061, 0.061, 0.6, 5.7], "600 K": [0.0048, 0.048, 0.48, 4.6], "900 K": [0.0038, 0.038, 0.38, 3.6]}, "c": {"300 K": [0.0014, 0.014, 0.13, 1.0], "600 K": [0.00067, 0.0067, 0.065, 0.54], "900 K": [0.0004, 0.004, 0.039, 0.35]}}, "fermi_level_above_the_conduction_band_bottom_eV": {"300 K": [-0.16, -0.1, -0.03, 0.04], "600 K": [-0.38, -0.26, -0.14, -0.01], "900 K": [-0.62, -0.44, -0.26, -0.07]}, "conductivity_mass_in_electron_masses": {"300 K": [6.2, 6.3, 6.3, 6.8], "600 K": [8.2, 8.2, 8.3, 8.7], "900 K": [11, 11, 11, 11]}, "seebeck_mass_in_electron_masses": {"300 K": [6.6, 6.6, 6.6, 6.9], "600 K": [6.3, 6.3, 6.3, 6.1], "900 K": [5.2, 5.2, 5.2, 5.0]}, "highest_power_factor_over_relaxation_time_1e10_W_per_m_K2_s": {"300 K": 11, "600 K": 17, "900 K": 16}, "doping_at_that_power_factor_per_cm3": {"300 K": 1e+21, "600 K": 1e+21, "900 K": 1e+21}, "seebeck_coefficient_at_that_power_factor_microvolt_per_K": {"300 K": -164, "600 K": -229, "900 K": -252}, "gap_of_these_bands_eV": 2.34}, "structure": {"origin_choice": 2, "cell": {"a": 6.006, "c": 4.243}, "sites": [["V", "2c", 0.25, 0.25, 0.2957], ["P", "2a", 0.25, 0.75, 0], ["O", "2c", 0.25, 0.25, 0.667], ["O", "8g", 0.05, 0.6961, 0.7903]], "relaxed_in": "r²SCAN+rVV10", "starting_structure": "a calculated one from the Materials Project"}, "ground_state": {"method": "r²SCAN+rVV10", "program": "dft", "energy_above_hull_meV_per_atom": 0, "magnetic_order": "none"}, "notes_on_the_results": {"notes": ["The electrons are so heavy that they may hop rather than move in bands, which the calculation assumes.", "The bands have a gap of 2.34 eV, against a gap of 2.34 eV without spin–orbit coupling.", "Within 0.3 eV of their bottom, the conduction bands have minima at Z (one valley) and at M (one valley, 0.15 eV higher). Valleys with a barrier of under 15 meV between them count as one.", "The highest power factor is sought among the dopings of 10¹⁷ to 10²¹ per cm³ that give the coefficient the carriers' own sign, and leave the Fermi level within 0.5 eV of the gap. At 300, 600 and 900 K it is still rising at one of those limits."]}, "run_times": {"this_property": ["r²SCAN single point, 2 runs (14 atoms): 7 s (54 k-points) and 11 s (216 k-points) on 4 vCPUs (AMD EPYC).", "r²SCAN single point with band energies, 3 runs (14 atoms, 54 k-points): from 5 s (bands at 18 k-points) to 10 s (bands at 68 k-points) on 4 vCPUs (Intel Xeon), summing to 24 s.", "r²SCAN+SOC single point with band energies, 2 runs (14 atoms, 54 k-points): 10 s (bands at 39 k-points) and 19 s (bands at 134 k-points) on 16 vCPUs (AMD EPYC).", "BoltzTraP2, band interpolation and Boltzmann transport (14 atoms, 12 bands, 133 irreducible k-points): 5 s on 4 vCPUs (AMD EPYC).", "BoltzTraP2, band interpolation and search for valleys (14 atoms, 12 bands, 133 irreducible k-points): 2 s on 4 vCPUs (AMD EPYC).", "Together these used 11 vCPU-minutes."]}}